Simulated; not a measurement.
{"material": "amorphous Ag₂₄Sb₁₃Si₁₀Se₅₃", "nominal_atomic_percent": {"Ag": 24.0, "Sb": 13.0, "Se": 53.0, "Si": 10.0}, "how_its_cells_were_made": "The learned potential PET-MAD-S 1.6 cooled 6 melts of about 100 atoms (starting temperature 1400 to 1800 K) at 15 to 20 K/ps, under 1 GPa and with its pressure corrected to DFT's, to 45% of their starting temperature, and then to 300 K in a few ps. VASP, in r²SCAN+rVV10 without spin, then relaxed each glass's atoms and volume at 0 K. The melts were cooled under a load, which was chosen to bring six trial glasses near their measured densities. So fast a quench leaves more disorder than a real glass has, and the composition may really crystallise or unmix.", "cell": "Number 3 of 6. One cell's values scatter about the glass's.", "atoms_in_the_cell": {"Ag": 23, "Sb": 13, "Se": 52, "Si": 10}, "structure": {"method": "A learned potential's quench, last relaxed in r²SCAN+rVV10 by our DFT code.", "cubic_cell_side_angstrom": 13.622, "positions_angstrom": {"Ag": [[4.71, 1.39, 8.02], [7.95, 1.62, 0.41], [0.74, 9.93, 3.58], [0.53, 5.93, 4.41], [2.45, 5.13, 9.53], [8.39, 10.9, 6.8], [12.73, 1.36, 9.21], [3.94, 7.4, 1.25], [10.04, 11.63, 2.12], [2.16, 13.35, 7.52], [2.04, 3.52, 4.72], [11.83, 8.23, 10.01], [10.4, 1.74, 4.57], [11.57, 5.73, 2.97], [8.18, 3.18, 2.86], [9.83, 3.01, 7.03], [8.86, 0.81, 8.97], [4.01, 12.99, 11.74], [11.97, 7.37, 0.43], [10.43, 3.83, 11.86], [4.71, 2.52, 5.28], [1.05, 6.94, 1.79], [0.27, 1.54, 6.52]], "Sb": [[13.12, 5.19, 8.26], [4.0, 0.38, 2.05], [0.84, 0.37, 2.93], [6.71, 8.23, 3.8], [1.02, 11.04, 9.6], [5.24, 7.92, 10.65], [7.86, 0.18, 5.38], [8.45, 5.74, 6.5], [3.52, 8.22, 5.36], [11.1, 13.61, 11.53], [2.94, 3.26, 13.38], [7.64, 6.37, 10.1], [7.94, 11.23, 10.48]], "Se": [[3.25, 10.5, 3.87], [12.69, 10.32, 11.35], [2.28, 0.62, 5.08], [7.4, 1.92, 7.18], [9.35, 12.0, 13.09], [9.74, 11.94, 8.85], [9.26, 8.92, 11.05], [3.67, 10.04, 1.54], [1.53, 7.29, 11.4], [10.51, 4.15, 1.11], [6.29, 1.37, 3.64], [1.03, 3.63, 10.96], [11.55, 0.35, 6.51], [4.06, 6.85, 8.52], [1.33, 7.7, 6.89], [11.47, 7.32, 7.6], [9.72, 4.46, 4.66], [5.47, 13.17, 9.62], [4.44, 6.08, 12.7], [2.51, 0.66, 13.41], [6.52, 9.68, 8.69], [3.18, 10.81, 7.51], [13.16, 10.71, 6.68], [9.98, 10.97, 4.72], [6.4, 5.03, 2.04], [10.06, 8.92, 1.38], [3.36, 3.48, 7.33], [1.17, 0.0, 9.88], [12.86, 2.42, 3.15], [8.6, 8.2, 5.56], [5.85, 2.67, 12.87], [9.68, 0.74, 2.16], [0.29, 9.24, 0.9], [8.0, 6.89, 2.0], [12.6, 1.07, 13.4], [2.69, 10.5, 11.63], [8.21, 5.64, 12.5], [13.23, 4.07, 5.96], [12.44, 8.08, 4.0], [5.87, 12.92, 0.34], [6.0, 5.26, 5.7], [11.77, 6.12, 11.77], [0.61, 4.67, 0.63], [3.52, 2.99, 2.41], [3.05, 6.42, 3.55], [6.69, 9.42, 13.19], [5.95, 12.01, 5.98], [7.15, 10.74, 3.03], [11.28, 3.5, 9.08], [6.37, 4.11, 9.47], [9.14, 1.6, 11.5], [12.74, 12.07, 3.24]], "Si": [[0.85, 9.28, 12.37], [12.92, 8.45, 6.18], [11.37, 2.08, 1.41], [0.28, 5.45, 12.13], [9.04, 9.71, 13.19], [5.87, 10.82, 1.19], [5.11, 4.91, 7.78], [5.22, 11.52, 8.09], [6.24, 4.82, 13.36], [11.79, 12.04, 5.37]]}}, "density": {"method": "The volume that VASP's r²SCAN+rVV10 gave after the learned potential's quench.", "known_error": "It was about 4% under the measured density in 32 chalcogenide glasses and films.", "g_per_cm3": 5.55}, "thermal_conductivity": {"method": "Calculated by the harmonic theory of Allen and Feldman, in r²SCAN+rVV10 without spin, by our plane-wave PAW DFT code. That relaxed the cell's atoms again at its volume, to 0.003 eV/Å, and found its force constants by perturbation theory, at 420 eV and Γ. They were interpolated to 4×4×4 wavevectors, with the long-ranged forces of the Born charges. A mode's diffusivity sums its couplings to the others by the heat flux, and we gave that sum's delta function a Gaussian's standard deviation of 0.38 meV, which is four spacings of the lower half of the modes. The modes have Bose–Einstein statistics, and the structure is frozen at every temperature. Anharmonicity, the long free paths of sound waves, any electrons' heat and a film's interfaces are left out.", "known_error": "It usually reads low, and it failed its check on changes. For about 35 chalcogenide glasses and films at room temperature, it gave a median of about 0.75 of the measured value, and 0.6 to 1.15 for eight in ten. Most bulk selenides read about 0.7, as did Ge₂Sb₂Te₅, the best-measured film, while one laboratory's films and two Te-rich glasses mostly read high. It followed the changes among bulk Ge–Ga–Se glasses, but among like tellurides it did worse than assuming none. Other temperatures are unchecked, and many such glasses soften or crystallise below 600 K.", "at_300_k_w_per_m_k": 0.182, "along_x_y_and_z_at_300_k_w_per_m_k": [0.168, 0.19, 0.188], "by_temperature_w_per_m_k": {"100 K": 0.162, "150 K": 0.173, "200 K": 0.178, "250 K": 0.181, "300 K": 0.182, "400 K": 0.184, "500 K": 0.184, "600 K": 0.185}}, "dielectric_response": {"method": "Perturbation theory in r²SCAN+rVV10 by our DFT code, on one shifted k-point, with the ions' part from the harmonic modes at Γ. One soft mode can dominate that part in a cell.", "known_error": "These weren't checked against measurements, and defect levels in a quenched cell's gap can inflate them. In 99 chalcogenide cells the electronic constant was a median 6% above that of a method in VASP, and the static one 9%. In this cell, the program warned that the k-points may be too few for this response.", "electronic_dielectric_constant": 10.2, "static_dielectric_constant": 21.2, "mean_born_charges_e": {"Ag": 1.11, "Sb": 3.25, "Se": -1.82, "Si": 2.68}}, "run_times": ["r²SCAN+rVV10 relaxation, perturbation theory with a field and Allen–Feldman sums in our DFT code (98 atoms): 2,977 s on 16 vCPUs (AMD EPYC)."]}